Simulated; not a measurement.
{"material": "amorphous Si₀.₉P₀.₁O₂.₀₅ on GaN", "family": "amorphous insulators on GaN and silicon carbide", "design": {"channel": "GaN", "host": "Si", "guest": "P", "share": 0.1, "nitrogen": 0}, "what": "one cell of amorphous Si₀.₉P₀.₁O₂.₀₅", "formula": "O78P4Si34", "method": "Quenched from the melt with the learned potential PET-MAD, which also gave the vibrations, and relaxed with its cell in r²SCAN (our DFT code). The gap with vibrations is from one snapshot, so its difference from the gap at rest is noisy. A gap is at Γ. It passes over one filled level for every 20 anions, and up to as many empty ones that are spread over fewer than ten atoms. The optical permittivity is from r²SCAN in VASP.", "check_against_measurements": {"summary": "Barriers for holes were compared with 18 photoemission values from three groups, mostly of simple oxides on GaN. A change of insulator within one group's values was 0.63 eV off, against 1.03 eV for predicting no change, but among the metal oxides alone it was hardly better than predicting no change. Barriers for electrons failed the same check (1.6 eV off, no better than no change), and oxynitrides, the interface's own dipole and the other properties are unchecked.", "properties": {"barrier for holes": {"bar": "missed, with an error in a change of 0.63 eV, where 0.5 was allowed and predicting no change gives 1.03", "least_change_taken_as_resolved": "0.65 eV"}}, "failed": {"barrier for electrons": "an error in a change of 1.63 eV, against a bar of 0.50 and 1.60 for predicting no change"}}, "known_limit": "Against 12 measured cases on GaN and SiC, ten of this method's conduction edges were within about 0.8 eV, as often high as low. MgO's was about 3 eV too low, and that of an oxide of Al and Ti 1.5 eV too high. So a change in the barrier for electrons between insulators was no better than predicting none.", "caveats": ["By our own rule, a cell is partly crystallised if its cations' strongest Bragg peak is over half a perfect crystal's. Glassy ones have 0.15 to 0.4 of it, and some lie between.", "The hybrid's gaps of these glasses can miss those of real films by about 2 eV either way. Silica's is 9.9 eV against a measured 8.9 (Afanas'ev and Stesmans, 2000), and MgO's barriers on GaN are 2.3 eV for holes and 0.1 for electrons, against a measured 1.2 and 2.8 (Supardan and colleagues, 2019)."], "quench_ps": 13.8, "partly_crystallised": false, "density_g_cm3": 2.251, "optical_permittivity_zz": 2.16, "gap_ev": {"r2scan": 5.427, "hse06": 6.467, "dielectric_dependent_pbe0": 9.297, "dielectric_dependent_pbe0_with_vibrations": 9.093}, "cations": {"P": {"anions_around": 4.0, "median_bond_angstrom": 1.544}, "Si": {"anions_around": 3.971, "median_bond_angstrom": 1.618}}, "largest_force_left_ev_angstrom": 0.045, "structure_from_learned_potential": {"lattice_angstrom": [[11.983, 0.0, 0.0], [0.0, 11.983, 0.0], [0.0, 0.0, 11.983]], "sites_fractional": [["O", 0.3924, 0.2453, 0.6271], ["O", 0.8796, 0.4987, 0.0394], ["O", 0.7278, 0.5092, 0.7834], ["O", 0.2975, 0.4257, 0.0883], ["Si", 0.3194, 0.5189, 0.5431], ["O", 0.4167, 0.2083, 0.8404], ["O", 0.5168, 0.9216, 0.083], ["Si", 0.0667, 0.0704, 0.226], ["Si", 0.969, 0.5096, 0.9413], ["Si", 0.6662, 0.7326, 0.4616], ["O", 0.9843, 0.0096, 0.7788], ["Si", 0.6935, 0.9037, 0.7896], ["Si", 0.199, 0.7511, 0.0469], ["O", 0.407, 0.1165, 0.3012], ["Si", 0.8154, 0.2277, 0.6002], ["O", 0.856, 0.5418, 0.4201], ["Si", 0.8407, 0.4622, 0.7254], ["Si", 0.756, 0.5312, 0.0824], ["Si", 0.1391, 0.2552, 0.8301], ["Si", 0.8761, 0.6243, 0.5283], ["O", 0.8975, 0.5513, 0.6396], ["O", 0.8497, 0.152, 0.7041], ["O", 0.8354, 0.1175, 0.9187], ["O", 0.8915, 0.8903, 0.3845], ["Si", 0.9729, 0.8493, 0.4848], ["Si", 0.0777, 0.7019, 0.8334], ["O", 0.4338, 0.3221, 0.2436], ["O", 0.0975, 0.8039, 0.1215], ["O", 0.7472, 0.497, 0.2141], ["O", 0.9867, 0.9684, 0.1831], ["O", 0.1726, 0.7535, 0.9148], ["P", 0.1986, 0.3634, 0.4007], ["O", 0.9982, 0.1577, 0.3025], ["O", 0.3429, 0.648, 0.5233], ["O", 0.0279, 0.7944, 0.7527], ["O", 0.089, 0.4653, 0.9917], ["Si", 0.5125, 0.7154, 0.8233], ["Si", 0.427, 0.8522, 0.0283], ["O", 0.3985, 0.8583, 0.5702], ["O", 0.3667, 0.0376, 0.6967], ["O", 0.7057, 0.1652, 0.5496], ["O", 0.6669, 0.9759, 0.6775], ["O", 0.9749, 0.7133, 0.4995], ["O", 0.8697, 0.6736, 0.2458], ["O", 0.2906, 0.0196, 0.4892], ["Si", 0.8099, 0.7535, 0.1527], ["O", 0.5041, 0.2569, 0.4259], ["O", 0.6714, 0.9769, 0.9], ["O", 0.1871, 0.2438, 0.9578], ["O", 0.4363, 0.6973, 0.713], ["O", 0.2962, 0.2115, 0.1255], ["O", 0.1669, 0.0235, 0.3032], ["Si", 0.2172, 0.506, 0.0153], ["Si", 0.9397, 0.8933, 0.7307], ["O", 0.6228, 0.1882, 0.9377], ["O", 0.8073, 0.3537, 0.6508], ["O", 0.2139, 0.622, 0.0833], ["O", 0.1009, 0.8935, 0.4658], ["O", 0.6781, 0.8618, 0.4242], ["O", 0.1467, 0.3813, 0.7849], ["O", 0.746, 0.0461, 0.314], ["P", 0.2192, 0.1479, 0.0414], ["Si", 0.711, 0.0882, 0.9672], ["O", 0.6673, 0.4726, 0.9996], ["P", 0.4853, 0.2094, 0.3018], ["O", 0.9046, 0.229, 0.4987], ["O", 0.0945, 0.1135, 0.491], ["O", 0.8099, 0.2434, 0.2146], ["O", 0.9255, 0.9055, 0.5973], ["O", 0.9274, 0.4435, 0.8293], ["O", 0.1107, 0.1329, 0.1139], ["O", 0.0801, 0.3248, 0.423], ["O", 0.2156, 0.4787, 0.4558], ["O", 0.5495, 0.71, 0.5215], ["Si", 0.3487, 0.1667, 0.7312], ["Si", 0.2118, 0.4986, 0.777], ["Si", 0.3939, 0.9916, 0.5715], ["Si", 0.7271, 0.1437, 0.2177], ["O", 0.0124, 0.2171, 0.8339], ["O", 0.1318, 0.6043, 0.7557], ["Si", 0.3152, 0.3319, 0.1803], ["Si", 0.92, 0.1216, 0.8146], ["O", 0.5998, 0.1968, 0.2504], ["Si", 0.4078, 0.3014, 0.5083], ["O", 0.5641, 0.3712, 0.8331], ["Si", 0.6267, 0.485, 0.8706], ["O", 0.4212, 0.4359, 0.5113], ["O", 0.7456, 0.8499, 0.2182], ["O", 0.2777, 0.5167, 0.8939], ["Si", 0.5506, 0.2364, 0.8362], ["O", 0.5884, 0.1754, 0.7219], ["O", 0.6172, 0.7927, 0.7912], ["Si", 0.766, 0.9162, 0.3347], ["O", 0.5134, 0.0505, 0.5434], ["O", 0.2698, 0.0486, 0.9934], ["O", 0.0339, 0.9458, 0.9766], ["O", 0.8989, 0.8159, 0.0713], ["O", 0.4375, 0.7774, 0.9172], ["O", 0.9836, 0.641, 0.9096], ["O", 0.2822, 0.2801, 0.4499], ["Si", 0.4337, 0.7311, 0.5833], ["O", 0.5455, 0.5924, 0.8659], ["O", 0.6776, 0.6491, 0.3552], ["O", 0.3092, 0.8189, 0.0816], ["Si", 0.6187, 0.0894, 0.6219], ["Si", 0.1667, 0.009, 0.4388], ["P", 0.0056, 0.8887, 0.0796], ["O", 0.2908, 0.489, 0.6693], ["O", 0.2166, 0.1822, 0.7485], ["O", 0.738, 0.6679, 0.0756], ["Si", 0.0129, 0.2006, 0.4288], ["O", 0.7141, 0.0752, 0.0996], ["O", 0.2175, 0.3684, 0.2743], ["O", 0.7641, 0.6983, 0.5487], ["O", 0.8211, 0.8618, 0.7856], ["Si", 0.7884, 0.5837, 0.3097]]}, "structure_after_r2scan": {"lattice_angstrom": [[12.252, -0.23, -0.31], [-0.23, 11.915, -0.207], [-0.31, -0.207, 11.771]], "sites_fractional": [["O", 0.3914, 0.2434, 0.6323], ["O", 0.8954, 0.5007, 0.0485], ["O", 0.7321, 0.5033, 0.7732], ["O", 0.2979, 0.4383, 0.1015], ["Si", 0.3192, 0.5158, 0.5434], ["O", 0.4256, 0.2048, 0.8482], ["O", 0.4933, 0.9882, 0.9849], ["Si", 0.0618, 0.0713, 0.219], ["Si", 0.9788, 0.5156, 0.9484], ["Si", 0.6581, 0.72, 0.4549], ["O", 0.9791, 0.0149, 0.8017], ["Si", 0.7032, 0.9087, 0.7921], ["Si", 0.2217, 0.7709, 0.0449], ["O", 0.3984, 0.1121, 0.2882], ["Si", 0.8134, 0.2157, 0.5999], ["O", 0.8384, 0.5274, 0.4323], ["Si", 0.8449, 0.4599, 0.7248], ["Si", 0.7705, 0.5226, 0.0797], ["Si", 0.1374, 0.2638, 0.8188], ["Si", 0.8658, 0.6241, 0.5337], ["O", 0.8963, 0.5571, 0.6473], ["O", 0.8338, 0.1402, 0.7097], ["O", 0.8542, 0.151, 0.9328], ["O", 0.8861, 0.8991, 0.3856], ["Si", 0.9679, 0.8532, 0.4857], ["Si", 0.0805, 0.7105, 0.835], ["O", 0.4286, 0.3217, 0.2476], ["O", 0.1312, 0.8333, 0.119], ["O", 0.748, 0.4835, 0.2076], ["O", 0.9878, 0.9679, 0.1596], ["O", 0.184, 0.7669, 0.9119], ["P", 0.1939, 0.3502, 0.3982], ["O", 0.9858, 0.1429, 0.2989], ["O", 0.3462, 0.6425, 0.5148], ["O", 0.0266, 0.7974, 0.7515], ["O", 0.0982, 0.4775, 0.9999], ["Si", 0.5265, 0.7113, 0.8255], ["Si", 0.4311, 0.8772, 0.9921], ["O", 0.3871, 0.8531, 0.5762], ["O", 0.3594, 0.0371, 0.6979], ["O", 0.6994, 0.1553, 0.5467], ["O", 0.6587, 0.9697, 0.6777], ["O", 0.9594, 0.7172, 0.5024], ["O", 0.8389, 0.6728, 0.2831], ["O", 0.2846, 0.0132, 0.4852], ["Si", 0.8204, 0.7418, 0.1692], ["O", 0.4946, 0.2506, 0.4309], ["O", 0.7092, 0.9915, 0.9035], ["O", 0.1674, 0.2552, 0.9556], ["O", 0.4507, 0.694, 0.7094], ["O", 0.2938, 0.2147, 0.1094], ["O", 0.1606, 0.0251, 0.2975], ["Si", 0.2258, 0.5203, 0.0228], ["Si", 0.9419, 0.8973, 0.7369], ["O", 0.6407, 0.1999, 0.9358], ["O", 0.8162, 0.3456, 0.6484], ["O", 0.2336, 0.6433, 0.0864], ["O", 0.0936, 0.8885, 0.4564], ["O", 0.6787, 0.8397, 0.3984], ["O", 0.1469, 0.3901, 0.7773], ["O", 0.727, 0.0393, 0.3166], ["P", 0.1985, 0.156, 0.0338], ["Si", 0.7321, 0.1107, 0.9749], ["O", 0.686, 0.4613, 0.9876], ["P", 0.4778, 0.2063, 0.3001], ["O", 0.9086, 0.2076, 0.5102], ["O", 0.0931, 0.1086, 0.489], ["O", 0.7989, 0.255, 0.2906], ["O", 0.9382, 0.9187, 0.6012], ["O", 0.9297, 0.4453, 0.8346], ["O", 0.1029, 0.1506, 0.1183], ["O", 0.0771, 0.3135, 0.4199], ["O", 0.2152, 0.4691, 0.4528], ["O", 0.5456, 0.7241, 0.5163], ["Si", 0.3489, 0.1672, 0.7366], ["Si", 0.2121, 0.5096, 0.7772], ["Si", 0.3855, 0.9868, 0.5725], ["Si", 0.7233, 0.1568, 0.244], ["O", 0.0121, 0.227, 0.8012], ["O", 0.1324, 0.6117, 0.7567], ["Si", 0.3119, 0.3325, 0.1797], ["Si", 0.9188, 0.1313, 0.8176], ["O", 0.5891, 0.1955, 0.252], ["Si", 0.4024, 0.296, 0.5119], ["O", 0.5652, 0.3688, 0.8206], ["Si", 0.6366, 0.4806, 0.86], ["O", 0.4162, 0.4316, 0.5183], ["O", 0.7618, 0.8563, 0.1972], ["O", 0.2799, 0.5258, 0.8995], ["Si", 0.5562, 0.2341, 0.8362], ["O", 0.5853, 0.1694, 0.7203], ["O", 0.6253, 0.7992, 0.8095], ["Si", 0.7635, 0.9136, 0.3263], ["O", 0.5039, 0.0415, 0.5427], ["O", 0.2222, 0.05, 0.9773], ["O", 0.9869, 0.876, 0.9626], ["O", 0.9451, 0.7653, 0.1342], ["O", 0.4511, 0.7616, 0.9234], ["O", 0.9958, 0.6459, 0.9149], ["O", 0.2767, 0.2706, 0.4502], ["Si", 0.435, 0.7313, 0.5799], ["O", 0.563, 0.5896, 0.8623], ["O", 0.6526, 0.6144, 0.3616], ["O", 0.3333, 0.845, 0.0715], ["Si", 0.6141, 0.082, 0.6203], ["Si", 0.1605, 0.0055, 0.4343], ["P", 0.011, 0.8626, 0.0832], ["O", 0.29, 0.5007, 0.672], ["O", 0.2219, 0.1899, 0.7516], ["O", 0.7548, 0.659, 0.0754], ["Si", 0.0051, 0.1893, 0.4287], ["O", 0.7324, 0.1084, 0.1105], ["O", 0.2111, 0.3501, 0.27], ["O", 0.7554, 0.6945, 0.5484], ["O", 0.821, 0.8588, 0.7705], ["Si", 0.767, 0.5637, 0.3205]]}, "run_times": ["r²SCAN and HSE06 on the channel's crystal in our DFT code (4 atoms): 11 s on 16 vCPUs (Intel Xeon).", "melt, quench and vibrations of the glass with PET-MAD, 6 runs (116 atoms): 1,612 to 3,331 s each on 4 vCPUs (AMD EPYC, Intel Xeon).", "r²SCAN relaxation of the glass in our DFT code, 6 runs (116 atoms): 200 to 483 s each on 16 vCPUs (AMD EPYC).", "levels of the glass in our DFT code, once with HSE06 and twice with dielectric-dependent PBE0, 6 runs (116 atoms): 255 to 432 s each on 16 vCPUs (AMD EPYC, Intel Xeon).", "melt and quench of the insulator on the channel with PET-MAD, 10 runs (299 atoms): 1,452 to 3,161 s each on 16 vCPUs (AMD EPYC).", "r²SCAN relaxation of the stack in our DFT code, 10 runs (389 atoms): 347 to 1,696 s each on 16 vCPUs (AMD EPYC, Intel Xeon)."]}